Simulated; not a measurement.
{"formula": "Ag2FeSiS4", "space_group": "Pc", "property": "a calculation that gave no result", "of": {"calculation": "the electrons' response", "settings": {"functional": "hse06"}}, "method": {"name": "the electrons' response in HSE06, for the crystal as relaxed in r²SCAN", "program": "dft"}, "notes": ["The remaining notes are on the crystal's structure and ground state.", "r²SCAN can choose the wrong magnetic order, or give one to a crystal that really has none."], "caution": "The crystal's structure or ground state is in some doubt; see the notes after the results.", "structure": {"cell": {"a": 6.437, "b": 6.606, "c": 10.09, "beta": 129.03}, "sites": [["Ag", "2a", 0, 0.1491, 0], ["Ag", "2a", 0.2367, 0.3215, 0.7456], ["Fe", "2a", 0.7462, 0.3177, 0.2402], ["Si", "2a", 0.5014, 0.1857, 0.4941], ["S", "2a", 0.153, 0.1982, 0.4773], ["S", "2a", 0.4119, 0.3169, 0.2699], ["S", "2a", 0.6131, 0.1238, 0.0068], ["S", "2a", 0.8217, 0.3407, 0.7207]], "relaxed_in": "r²SCAN", "starting_structure": "a calculated one from the Materials Project"}, "ground_state": {"method": "r²SCAN", "program": "dft", "energy_above_hull_meV_per_atom": 6, "magnetic_order": "antiferromagnetic"}, "notes_on_the_results": {"notes": ["It was stopped before it finished.", "The remaining notes are on the crystal's structure and ground state.", "Without a U, the gap in r²SCAN of a compound with moments on an open d shell can be several times too narrow."]}, "run_times": {"this_calculation": ["HSE06 single point (32 atoms, 18 k-points, spin-polarised): 3.5 min on 16 vCPUs (AMD EPYC).", "HSE06 DFPT permittivity and Born charges with their ground state, unfinished (32 atoms, 18 k-points, spin-polarised): 10 h on 32 vCPUs (AMD EPYC).", "Together these used 321 vCPU-hours."]}}